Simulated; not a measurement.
{"formula": "Sr2Ag4In3Ga", "space_group": "P-4m2", "property": "relaxed structure and formation energy", "method": {"name": "r²SCAN", "program": "dft", "known_error": "On alloys and other crystals with few anions or none in our tests, it missed measured formation enthalpies by 0.05 eV per atom and volumes by 1.5% on average. Its competing phases and elements may have used any of our builds. Put on one zero, their energies agreed within 0.13 meV per atom in nine of ten, but about one magnetic run in fifty ended in another state."}, "notes": ["The hull is built from a list of measured and predicted phases of these elements, in the same method. Most of those were relaxed by a learned potential and then loosely by DFT, which in a few left the potential's cell as it was.", "In our tests the cohesive energies of 22 transition metals missed by 0.4 eV per atom on average, and a compound carries its elements' errors in proportion.", "The states at the Fermi level are averaged over about 0.1 eV.", "A label such as Ag1 counts that element's sites, in the structure's order.", "The formation energy is relative to fcc Sr (ferromagnetic in r²SCAN, unlike the real metal; the moments lower that metal by about 8 meV per Sr atom), fcc Ag, tetragonal In and α-Ga.", "Our list of phases has no other structure of this formula, so none was compared."], "values": {"formation_energy_eV_per_atom": -0.306, "energy_above_hull_meV_per_atom": 63, "cohesive_energy_eV_per_atom": 2.82, "band_gap_eV": 0.0, "states_at_fermi_level_per_eV_per_atom": 0.5, "unenhanced_sommerfeld_coefficient_mJ_per_K2_per_mol_of_atoms": 1.17, "density_g_per_cm3": 6.9, "volume_Å3_per_atom": 24.58, "magnetic_order": "none", "dimensions_of_bonding": 3, "is_polar": false, "nearest_neighbours_Å": {"Ag–In": 2.75, "Ag–Ga": 2.76, "Sr–Ag": 3.5}, "neighbours": {"Sr": "8 Ag (4 at 3.50 and 4 at 3.77 Å), 6 In (4 at 3.54 and 2 at 3.66 Å) and 2 Ga at 3.66 Å", "Ag1 and Ag2": "4 In at 2.78 Å, 4 Ag at 3.24 Å and 4 Sr at 3.77 Å [distorted cuboctahedron]", "Ag3": "3 In (1 at 2.75 and 2 at 2.76 Å), 2 Ga at 2.76 Å and 4 Sr at 3.50 Å", "In1": "4 Ag at 2.76 Å, 4 Ga at 3.24 Å and 4 Sr at 3.66 Å [distorted cuboctahedron]", "In2": "5 Ag (1 at 2.75 and 4 at 2.78 Å) and 4 Sr at 3.54 Å", "Ga": "4 Ag at 2.76 Å, 4 In at 3.24 Å and 4 Sr at 3.66 Å [distorted cuboctahedron]"}, "lowest_mixture_of_other_formulas": [{"formula": "SrIn2", "space_group": "P6_3/mmc", "share_of_atoms": 0.45, "formation_energy_eV_per_atom": -0.621, "structure_is_from": "the Materials Project"}, {"formula": "Ag", "share_of_atoms": 0.4}, {"formula": "SrGa2", "space_group": "P6/mmm", "share_of_atoms": 0.15, "formation_energy_eV_per_atom": -0.602, "structure_is_from": "the Materials Project"}], "energy_above_that_mixture_meV_per_atom": 63}, "structure": {"cell": {"a": 4.583, "c": 11.699}, "sites": [["Sr", "2g", 0, 0.5, 0.2558], ["Ag", "1a", 0, 0, 0], ["Ag", "1b", 0.5, 0.5, 0], ["Ag", "2g", 0, 0.5, 0.6309], ["In", "1c", 0.5, 0.5, 0.5], ["In", "2g", 0, 0.5, 0.8656], ["Ga", "1d", 0, 0, 0.5]], "relaxed_in": "r²SCAN", "before_relaxation": {"source": "a calculated one from the Alexandria database", "space_group": "P-4m2", "cell": {"a": 4.526, "c": 12.289}, "sites": [["Sr", "2g", 0, 0.5, 0.2589], ["Ag", "1a", 0, 0, 0], ["Ag", "1b", 0.5, 0.5, 0], ["Ag", "2g", 0, 0.5, 0.636], ["In", "1c", 0.5, 0.5, 0.5], ["In", "2g", 0, 0.5, 0.8616], ["Ga", "1d", 0, 0, 0.5]]}}, "notes_on_the_results": {"notes": ["DFT reaches this structure both by itself and after a learned potential has taken the relaxation's first steps. No distortion of lower symmetry was looked for, except any that an order of spins or orbitals brings, so the crystal may be unstable against one.", "No lower state came from starting with parallel spins."]}, "run_times": {"relaxation_and_ground_state": ["The learned potential PET-MAD, first guess at the structure, which DFT may not use (10 atoms): 11 s on 4 vCPUs (Intel Xeon).", "r²SCAN single point, 10 runs (10 atoms): from 14 s (128 k-points, light settings) to 33 s (384 k-points) on 4 vCPUs (AMD EPYC), summing to 3.7 min.", "r²SCAN relaxation, 3 runs (10 atoms): from 16 s (72 k-points, 4 steps) to 43 s (144 k-points, 7 steps) on 4 vCPUs (AMD EPYC), summing to 97 s.", "r²SCAN relaxation (10 atoms, 384 k-points, 7 steps): 29 s on 16 vCPUs (AMD EPYC).", "r²SCAN single point with band energies (10 atoms, 196 k-points, bands at 101 k-points): 18 s on 16 vCPUs (AMD EPYC).", "Together these used 35 vCPU-minutes."]}}